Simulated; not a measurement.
{"formula": "Co2O3", "space_group": "R-3c", "property": "orbital make-up of the electronic states", "method": {"name": "r²SCAN+U (U = 2.3 eV on Co), with Löwdin's projections of the states", "program": "our DFT code", "known_error": "In our tests on eleven compounds of Cr to Ni, VASP's U, which acts on other orbitals than our DFT code's, gave the d states 1 to 9 points more of the valence edge, in one made the lowest empty state another band's, and moved the d states' centre up by up to 0.4 eV and the anion's p down by up to 0.6 in the five where those were compared, while another choice of orbitals often changes a share by 10 to 60% of itself."}, "notes": ["Our DFT code projects the states on free atoms' orbitals, made orthogonal by Löwdin's method, and our own script averages over energy, so counts and shares are approximate.", "A shell's centre is the mean energy of the middle 80% of its filled states, over all its element's atoms, and its marks are the means around their 10% and 90% points. Its count includes its share of the bonds, so a formally empty shell has one too.", "What a shell has below the lowest energy that is counted, as in the 2s bands of N, O and F, is left out, so its count can be short.", "Energies are from the valence-band top, and states are counted down to −12 eV. A shell may have gaps between its marks, so its centre is a mean and needn't be a level. Weight in a distant band can pull a mark far out, and the centre too.", "The U lowers the filled states of the shell that it acts on and raises the empty ones, so these figures depend on its size.", "The shares of the highest filled and the lowest empty state are means over any states that are degenerate with them. Those within 0.3 eV can differ, since a flatter band nearby can outweigh that state.", "The rest of the states lies in shells that aren't named, such as most elements' outer s, or in no orbital, as between the atoms. Most metals' empty p shells aren't projected on, so their neighbours' counts and shares take in part of that weight.", "The remaining notes are on the crystal's structure and ground state.", "In a compound of low-spin Fe, Co or Ni without moments, the gap in r²SCAN+U can be too wide as well as too narrow."], "values": {"filled_shells": {"Co 3d": {"electrons_per_atom": 7.2, "centre_eV": -1.99, "lower_mark_eV": -5.3, "upper_mark_eV": -0.4}, "O 2p": {"electrons_per_atom": 5.0, "centre_eV": -3.63, "lower_mark_eV": -6.3, "upper_mark_eV": -0.6}}, "shares_within_0.3_eV_of_the_valence_band_top_percent": {"Co 3d": 56, "O 2p": 43, "the rest": 1}, "shares_within_0.3_eV_of_the_conduction_band_bottom_percent": {"Co 3d": 79, "O 2p": 14, "the rest": 7}, "shares_of_the_highest_filled_state_percent": {"Co 3d": 52, "O 2p": 46, "the rest": 1}, "shares_of_the_lowest_empty_state_percent": {"Co 3d": 84, "O 2p": 7, "the rest": 9}}, "structure": {"cell": {"a": 4.767, "c": 12.938}, "sites": [["Co", "12c", 0, 0, 0.1528], ["O", "18e", 0.3028, 0, 0.25]], "relaxed_in": "r²SCAN+U (U = 2.3 eV on Co)", "starting_structure": "a calculated one from the Open Quantum Materials Database"}, "ground_state": {"method": "r²SCAN+U", "program": "our DFT code", "energy_above_hull_meV_per_atom": 44, "magnetic_order": "none"}, "run_times": {"this_property": ["Our DFT code, r²SCAN+U single point with density of states (10 atoms, 7×7×7 k-mesh, 14×14×14 k-mesh for the density of states): 20 s on 16 vCPUs (Intel Xeon)."]}}